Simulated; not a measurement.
{"title": "HCl splitting its H–Cl bond, from starts over GeF₂ and O, on fluorinated rutile GeO₂(110), with 5.6 terminal F and 5.6 bridging F per nm², at site 2", "sort": "a cation's further halogenation", "process": "chemical etching, by neutral molecules or atoms in a vacuum, with no ions, light or solvent", "equation": "*GeF₂ + HCl(g) → *GeF₂–Cl + H (on 1 O)", "notation": "A star marks an atom that is bound to the rest of the solid, a dot a dangling bond, and (g) one molecule or atom in the gas. A cation is written with every halogen that touches it, shared ones included, and without its other anions, so that isn't its valence.", "surface": "fluorinated rutile GeO₂(110), with 5.6 terminal F and 5.6 bridging F per nm².", "molecules": ["HCl, hydrogen chloride"], "series": [{"series": "A molecule parts over two of the surface's atoms (the proton's relay: none; the surface: fluorinated rutile GeO₂(110), with 5.6 terminal F and 5.6 bridging F per nm²; the site: 2; the cation's halogens: F₂; the atoms to which its halves are drawn: Ge and O)", "what_changes": "the etchant", "here": "HCl"}, {"series": "A molecule parts over two of the surface's atoms (the etchant: HCl; the proton's relay: none; the cation's halogens: F₂; the atoms to which its halves are drawn: a cation and O)", "what_changes": "the surface and its site", "here": "fluorinated rutile GeO₂(110), with 5.6 terminal F and 5.6 bridging F per nm²; site 2, Ge and O"}], "method": {"slab": "The slab was cut from the bulk crystal, with 4 trilayers, of which the lowest 2 are held. Some of the top layer's O were each exchanged for two F, at places that were sought with the learned potential PET-MAD and ranked in r²SCAN+rVV10. Its back has the same ending, which is held too. For this record DFT relaxed all but the 78 held atoms of the slab's 156 (Ge₄₈O₈₄F₂₄), in a periodic cell of 10.62 by 10.62 Å at 72° (1.07 nm²) that is 27.5 Å high. The cell's sides and the held atoms' places were set beforehand, with our DFT code, another plane-wave PAW code.", "dft": "Plane-wave PAW DFT in VASP 6.6.1, with a cutoff of 500 eV, the Γ point alone, Gaussian smearing of 0.01 eV and a dipole correction. Each gas is one molecule in a box, at the same cutoff. The PAW datasets are VASP's Cl_h, F_GW_new, Ge_d, H_GW and O_GW_new, whose projectors are applied in real space on slabs. Structures were converged on r²SCAN+rVV10's own forces, to 0.03 eV/Å unless a doubt says otherwise, by our optimiser, in which a learned potential only chooses the next point. Each energy is then a single point from a fresh start, with its total moment held at a whole number. Where a closed shell on a slab had orbitals that polarise easily, or a narrow gap, a start with opposed moments was tried too, and a triplet if that won, if the gap was narrow or, in r²SCAN+rVV10, if one atom had filled and empty levels close together. A molecule with a small gap was tried at other total moments. Other methods began from r²SCAN+rVV10's moments, and on a slab kept an open shell's total. The lowest state is given, and that search can miss a lower one. The values in HSE06-D3(BJ), rev-vdW-DF2 and RPBE are such single points on r²SCAN+rVV10's structures, and not those methods' own minima or saddles. RPBE has no dispersion term, so can put a state that dispersion binds, as it does a large adsorbed molecule, far too high. Short launches in RPBE start each run, seed its spins, and print the charges of r²SCAN+rVV10's orbitals, which they then hold still. Their energies and forces, of which VASP can warn, aren't used. HSE06's exact exchange is on VASP's coarser grid (PRECFOCK = Fast), which by an estimate puts about 1% of such cases off by 0.02 to 0.05 eV, or over 10% of a small value.", "search": "Paths were searched with the potential PET-MAD (PET-MAD-S 1.6, learned from r²SCAN without spin), with D3(BJ) added. From 4 choices of reacting atoms it relaxed 96 poses with the bonds half made, tried to climb from 4 of them to saddles, and drove the bonds from 10 other starts, and found 12 paths, repeats included. 2 of the lowest paths were then tried in DFT. The record gives one that runs downhill from the gas if there is one, and otherwise the lowest, preferring those without side reactions. Each saddle has a negative curvature in DFT, and was followed down on both sides. A lower path, or another reaction altogether, may exist. Any barrier between the gas and the path's start wasn't searched for in DFT. Beside those counts, a second search from 22 new starts, with another learned potential, offered DFT one further path. The path that is given came from it.", "zero_point_terms": "They are harmonic, from the vibrations of 11 atoms at and around the reacting bonds, with all the others held. DFT's are from central differences of 0.03 Å, which soften the turning of an X–H, so that a free H₂'s or HF's reads up to about 200i cm⁻¹. "}, "known_errors": ["This sort of step hasn't been checked against measurements. Where 17 saddles from the same search were set against experiments, mostly for small molecules on silicon and metals, r²SCAN+rVV10's energy from the gas was off by 0.38 eV on average (70% of their mean size), and too low in 16. These checks, and any counts of repeated searches, are from calculations in our DFT code, another code. The quickest 26 of 28 steps that were searched afresh in both codes had the same sort of outcome, though in one a search found only a part of the path. Their r²SCAN+rVV10 barriers and other energies differed by a mean 0.018 eV (under 2%), and by at most 0.05 eV but for two reaction energies (0.13 and 0.28 eV), whose searches probably found different products. The other 2 weren't compared.", "In a random 44 steps with a whole barrier, a harder search from another seed moved that by a mean 0.04 eV (3%), and lowered no highest saddle by over 0.05 eV, but in two it found only a barrier 0.3 or 0.5 eV (5 or 48%) higher. Of eight with a partial or stray path, it lowered one by 1.05 eV (75% of those barriers' mean). Of 11 with no barrier, it gave a saddle in one. ", "Energies are electronic ones, extrapolated to no smearing, with no zero-point, thermal or entropy terms and no spin–orbit coupling. They hold for this slab and coverage, and the slab's size wasn't varied for this case."], "doubts": ["Binding on this face changes with the number of layers. On the bare slab, split water is bound about 0.1 eV (7%) more weakly than with five or six.", "Some of these results are doubtful; see the notes after them."], "reacting_bonds": {"mechanism_searched": "The molecule's Cl goes to Ge. Its H is drawn towards O, but may end elsewhere.", "site_and_mechanism": "over two bonded atoms", "bonds_to_form": ["Ge121–Cl157"], "bonds_to_break": ["Cl157–H158"], "pairs_that_the_search_drew_together": ["O128–H158"], "bonds_free_to_break_or_stay": ["Ge121–O128"]}, "outcome": "One saddle was found on the path. The reacting atom loses a halogen on the way, so the path doesn't end in the named product.", "values": [{"quantity": "barrier, on a path to another product", "definition": "The energy of the saddle less that of the path's start.", "eV": {"r²SCAN+rVV10": 2.43, "HSE06-D3(BJ)": 2.47, "rev-vdW-DF2": 2.38, "RPBE": 2.92}, "agreement": "The slab's 3 methods with dispersion span 0.09 eV, or 4% of r²SCAN+rVV10's value.", "zero_point_term_to_add_eV": {"r²SCAN+rVV10": 0.03}}, {"quantity": "saddle's energy from the gas, on a path to another product", "definition": "The energy of the saddle less that of the reactants apart. It's negative where the saddle lies below the gas's level.", "eV": {"r²SCAN+rVV10": 2.15, "HSE06-D3(BJ)": 2.19, "rev-vdW-DF2": 2.14, "RPBE": 2.94}, "agreement": "The slab's 3 methods with dispersion agree on the sign, and span 0.05 eV, or 2% of r²SCAN+rVV10's value. RPBE, without dispersion, has the same sign as r²SCAN+rVV10.", "zero_point_term_to_add_eV": {"r²SCAN+rVV10": 0.06}}, {"quantity": "reverse barrier, with further reactions", "definition": "The energy of the saddle less that of the path's end.", "eV": {"r²SCAN+rVV10": 0.21, "HSE06-D3(BJ)": 0.42, "rev-vdW-DF2": 0.11, "RPBE": 0.11}, "agreement": "The slab's 3 methods with dispersion span 0.31 eV, or 148% of r²SCAN+rVV10's value.", "zero_point_term_to_add_eV": {"r²SCAN+rVV10": -0.11}}, {"quantity": "adsorption energy", "definition": "The energy of the path's start less that of the reactants apart. It's negative where the gas binds, before it reacts. Only places near the reacting sites were searched.", "eV": {"r²SCAN+rVV10": -0.28, "HSE06-D3(BJ)": -0.27, "rev-vdW-DF2": -0.23, "RPBE": 0.02}, "agreement": "The slab's 3 methods with dispersion agree on the sign, and span 0.05 eV, or 18% of r²SCAN+rVV10's value.", "zero_point_term_to_add_eV": {"r²SCAN+rVV10": 0.03}}, {"quantity": "reaction energy, with further reactions", "definition": "The energy of the path's end less that of the reactants apart. It's negative where the step releases energy. The product is the minimum in which this path ends, and may not be the lowest.", "eV": {"r²SCAN+rVV10": 1.95, "HSE06-D3(BJ)": 1.77, "rev-vdW-DF2": 2.03, "RPBE": 2.83}, "agreement": "The slab's 3 methods with dispersion agree on the sign, and span 0.26 eV, or 13% of r²SCAN+rVV10's value. RPBE, without dispersion, has the same sign as r²SCAN+rVV10.", "zero_point_term_to_add_eV": {"r²SCAN+rVV10": 0.17}}], "states": {"about": "All of these are r²SCAN+rVV10's, unless a key names another method. An atom's number is its place in the cell, and a bonded neighbour is any atom within about 1.3 times the sum of the covalent radii, which at a saddle can be a mere contact. Energies count from the surface before the step, with any arriving gas far away. An imaginary wavenumber is from DFT's curvature along a direction that the optimiser's model gave, so its size is roughly a lower limit. Stiff vibrations are the harmonic ones above 1300 cm⁻¹, of the atoms around the reacting bonds alone. A slab's gap and edges are those of the whole thin slab at its k-points, surface states and underside included, so they aren't the material's own. Where a molecule has no bound empty level, its LUMO is a state of its box. The dipole is the whole cell's, and is positive where its positive end is on top. Bader's charges are from VASP's smooth valence density, in basins that critic2 found, and in tests lay up to 0.23 e from those of our DFT code (about 6% of Si's, and 10% of H's). ", "in_order": [{"state": "the surface before the step", "is": "a minimum", "lengths_Å": {"Ge121–O128": 1.86}, "bonded_neighbours_Å": {"O128": "Ge121 1.86, Ge141 1.91, Ge144 1.91"}, "bader_charges_e": {"Ge121": 2.63, "O128": -1.27}, "gap_eV": {"r²SCAN+rVV10": 2.75, "HSE06-D3(BJ)": 4.05}, "band_edges_from_the_vacuum_eV": {"r²SCAN+rVV10": {"highest_filled": -9.76, "lowest_empty": -7.01}, "HSE06-D3(BJ)": {"highest_filled": -10.79, "lowest_empty": -6.74}}, "dipole_e_Å": -0.02}, {"state": "the arriving gas", "is": "a molecule of HCl", "lengths_Å": {"Cl157–H158": 1.28}, "stiff_vibrations_per_cm": [2979], "bonded_neighbours_Å": {"Cl157": "H158 1.28", "H158": "Cl157 1.28"}, "bader_charges_e": {"Cl157": -0.3, "H158": 0.3}, "homo_lumo_gap_eV": {"r²SCAN+rVV10": 7.79, "HSE06-D3(BJ)": 8.3}}, {"state": "the path's start", "is": "a minimum", "energy_eV": -0.28, "lengths_Å": {"Ge121–Cl157": 4.11, "Cl157–H158": 1.28, "O128–H158": 3.3, "Ge121–O128": 1.87}, "stiff_vibrations_per_cm": [2906], "bonded_neighbours_Å": {"O128": "Ge121 1.87, Ge141 1.91, Ge144 1.91", "Cl157": "H158 1.28", "H158": "Cl157 1.28"}, "bader_charges_e": {"Ge121": 2.63, "O128": -1.28, "Cl157": -0.33, "H158": 0.35, "sum over the atoms from the gas": 0.02}, "gap_eV": {"r²SCAN+rVV10": 1.34, "HSE06-D3(BJ)": 2.3}, "dipole_e_Å": -0.13}, {"state": "the saddle", "is": "a saddle", "energy_eV": 2.15, "lengths_Å": {"Ge121–Cl157": 2.48, "Cl157–H158": 1.78, "O128–H158": 1.09, "Ge121–O128": 1.99}, "angles_deg": {"H158–Cl157–Ge121": 60, "O128–Ge121–Cl157": 73}, "stiff_vibrations_per_cm": [1857], "bonded_neighbours_Å": {"O128": "H158 1.09, Ge121 1.99, Ge144 2.00, Ge141 2.00", "Cl157": "Ge121 2.48", "H158": "O128 1.09"}, "bader_charges_e": {"Ge121": 2.4, "O128": -1.28, "Cl157": -0.38, "H158": 0.64, "sum over the atoms from the gas": 0.26}, "gap_eV": {"r²SCAN+rVV10": 1.58, "HSE06-D3(BJ)": 2.6}, "dipole_e_Å": -0.06}, {"state": "the path's end", "is": "a minimum", "energy_eV": 1.95, "lengths_Å": {"Ge121–Cl157": 2.15, "Cl157–H158": 2.57, "O128–H158": 1.0, "Ge121–O128": 2.05}, "stiff_vibrations_per_cm": [3284], "bonded_neighbours_Å": {"Ge121": "O133 1.82, O115 1.84, O117 1.84, O128 2.05, Cl157 2.15", "O128": "H158 1.00, Ge121 2.05, Ge141 2.05, Ge144 2.05", "Cl157": "Ge121 2.15", "H158": "O128 1.00"}, "bader_charges_e": {"Ge121": 2.33, "O128": -1.31, "Cl157": -0.33, "H158": 0.72, "sum over the atoms from the gas": 0.38}, "gap_eV": {"r²SCAN+rVV10": 1.72, "HSE06-D3(BJ)": 2.79}, "dipole_e_Å": -0.07}]}, "structures": {"about": "Positions in Å of the reacting groups and the atoms that hold them, with the vacuum along +z. The minima and saddles are r²SCAN+rVV10's. The slab is periodic in its plane, so two bonded atoms may be printed a cell apart."}, "notes_on_the_results": {"doubts": ["The search didn't ask for that, and the energies include it."]}, "run_times": ["search for the step's paths with the learned potential PET-MAD and D3(BJ) (158 atoms): 3,635 s on 16 vCPUs (AMD EPYC).", "starts for a second search with the learned potential PET-MAD and D3(BJ) (158 atoms): 415 s on 8 vCPUs (AMD EPYC).", "searches for saddles and their ends with a learned potential, and not DFT (158 atoms): 28 s on one shared H100.", "single points on a second search's paths with the learned potential PET-MAD and D3(BJ) (158 atoms): 79 s on 4 vCPUs (AMD EPYC).", "r²SCAN+rVV10 relaxation in VASP, with the learned potential PET-MAD choosing the steps, 4 runs (156 to 158 atoms): 748 to 1,280 s each on 32 vCPUs (AMD EPYC, Intel Xeon).", "r²SCAN+rVV10 single point in VASP, after a rough start in RPBE, 7 runs (156 to 158 atoms): 506 to 2,086 s each on 32 vCPUs (AMD EPYC).", "r²SCAN+rVV10 relaxation of a molecule in VASP, with the learned potential PET-MAD choosing the steps (2 atoms): 57 s on 8 vCPUs (AMD EPYC).", "r²SCAN+rVV10 single point of a molecule in VASP, after a rough start in RPBE (2 atoms): 91 s on 8 vCPUs (AMD EPYC).", "r²SCAN+rVV10 search for saddles and their ends in VASP, with the learned potential PET-MAD choosing the steps (158 atoms): 5,758 s on 32 vCPUs (Intel Xeon).", "search for the lowest product with the learned potential PET-MAD and D3(BJ) (158 atoms): 471 s on 16 vCPUs (Intel Xeon).", "rev-vdW-DF2 single point of a molecule in VASP, after a rough start in RPBE (2 atoms): 48 s on 8 vCPUs (AMD EPYC).", "RPBE single point of a molecule in VASP, after a rough start in RPBE (2 atoms): 26 s on 8 vCPUs (AMD EPYC).", "HSE06-D3(BJ) single point of a molecule in VASP, after a rough start in RPBE (2 atoms): 37 s on 8 vCPUs (AMD EPYC).", "rev-vdW-DF2 single point in VASP, after a rough start in RPBE, 4 runs (156 to 158 atoms): 617 to 1,855 s each on 16 vCPUs (AMD EPYC).", "RPBE single point in VASP, after a rough start in RPBE, 4 runs (156 to 158 atoms): 474 to 1,120 s each on 16 vCPUs (AMD EPYC).", "HSE06-D3(BJ) single point in VASP, after a rough start in RPBE, 4 runs (156 to 158 atoms): 1,496 to 5,260 s each on 32 vCPUs (AMD EPYC).", "r²SCAN+rVV10 force constants by finite differences in VASP, 4 runs (156 to 158 atoms): 10,762 to 13,290 s each on 32 vCPUs (AMD EPYC, Intel Xeon).", "r²SCAN+rVV10 force constants by finite differences in VASP (2 atoms): 359 s on 8 vCPUs (AMD EPYC)."]}